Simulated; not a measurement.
{"formula": "CuInO2", "space_group": "R-3m", "property": "the phonon spectrum, its stability, and the vibrational entropy and zero-point energy", "method": {"name": "harmonic phonons, starting from the crystal as relaxed in r²SCAN", "program": "dft", "settings": {"functional": "r2SCAN"}, "run_in": "r²SCAN", "as_run": ["Harmonic phonons with r²SCAN, by frozen waves at 8 distinct wavevectors, interpolated by phonopy from a superlattice that is at least 13 Å across. The LO–TO splitting is from Born charges and ε∞ found by perturbation theory with r²SCAN."], "by_quantity": ["standard entropy: r²SCAN, harmonic, at 298 K", "heat capacity: r²SCAN, harmonic, at constant volume, at 298 K", "highest phonon at Γ without LO–TO splitting: r²SCAN, harmonic"], "in_general": "Force constants come from frozen waves, after relaxing the crystal again if the functional is another, and the LO–TO splitting from Born charges. Anharmonicity is left out, so a structure that heat keeps stable can have imaginary modes. Soft modes depend strongly on the cell, and therefore on the functional. Nine in ten simple crystals' entropies lie within 6% of measured ones (76 tests; CRC Handbook; Robie and Hemingway, 1995). The DFT code gives the forces and Born charges. Our own scripts find the force constants and frequencies at the calculated wavevectors. phonopy interpolates between them, and the scripts sum over its modes."}, "notes": ["Harmonic phonons with r²SCAN, by frozen waves at 8 distinct wavevectors, interpolated by phonopy from a superlattice that is at least 13 Å across. The LO–TO splitting is from Born charges and ε∞ found by perturbation theory with r²SCAN.", "Dispersion: every mode's frequency in cm⁻¹ along three lines from Γ, in the reciprocal axes of the conventional cell, up to the wave that doubles the primitive cell. A point with * is interpolated. At ζ = 0 the modes have the field of a long wave along that line."], "values": {"has_no_imaginary_phonon_by_r²SCAN": true, "lowest_optical_phonon_at_Γ_(negative_if_imaginary)_by_r²SCAN_in_cm⁻¹": 128, "highest_phonon_at_Γ_without_the_LO_shift_by_r²SCAN_in_cm⁻¹": 671, "lowest_phonon_among_the_waves_that_double_the_cell_(negative_if_imaginary)_by_r²SCAN_in_cm⁻¹": 38, "most_imaginary_phonon_(negative_or_0_if_there_is_none)_by_r²SCAN_in_cm⁻¹": 0, "top_of_the_phonon_spectrum_by_r²SCAN_in_cm⁻¹": 723, "mean_phonon_frequency_by_r²SCAN_in_cm⁻¹": 312, "ratio_of_the_lowest_phonon_gap's_upper_edge_to_its_lower_(1_if_there_is_no_gap)_by_r²SCAN": 1.11, "zero-point_energy_by_r²SCAN_in_meV_per_atom": 57.9, "vibrational_entropy_at_298_K_by_r²SCAN_in_J/(K·mol_of_atoms)": 23.9, "harmonic_heat_capacity_at_298_K_by_r²SCAN_in_J/(K·mol_of_atoms)": 20.0}, "structure": {"cell": {"a": 3.307, "c": 17.317}, "sites": [["Cu", "3a", 0, 0, 0], ["In", "3b", 0, 0, 0.5], ["O", "6c", 0, 0, 0.1056]], "relaxed_in": "r²SCAN", "starting_structure": "a measured one from the Crystallography Open Database"}, "notes_on_the_results": {"notes": ["Stability: no mode is imaginary at the wavevectors that were calculated, and the interpolation finds none between them, though it can miss a weak instability to a uniform strain.", "At Γ the optical modes are at 128 (×2), 272, 346 (×2), 379 (×2), 616 and 671 cm⁻¹. That is without the field of a longitudinal wave, with which the highest is 715 cm⁻¹. The whole spectrum's top is 723 cm⁻¹.", "On the zone's boundary, where a wave doubles the cell, the lowest mode at each point is 38 cm⁻¹ at q = (0, 0, 3/2), 47 cm⁻¹ at q = (0, 1/2, 1) and 80 cm⁻¹ at q = (1/2, 0, 1/2). The softest has 80% of its kinetic energy on In and 20% on O, and moves the atoms mostly perpendicular to c. Here q is in the reciprocal axes of the conventional cell.", "Branches, with each element's share of their kinetic energy: 6 from 0 to 288 cm⁻¹ (46% In, 46% Cu); 4 from 320 to 487 cm⁻¹ (94% O); 2 from 588 to 723 cm⁻¹ (90% O). The widest gap between them spans 101 cm⁻¹. The lowest gap runs from 288 to 320 cm⁻¹, and the frequency of its upper edge is 1.11 times that of its lower edge.", "The mean frequency is 312 cm⁻¹. By element it is 160 for Cu, 172 for In and 457 for O. At 298 K the root-mean-square displacement along one axis, averaged over all directions, is 0.113 Å for Cu, 0.075 Å for In and 0.081 Å for O.", "The zero-point energy is 57.9 meV per atom, and the vibrational free energy, with it, is 22 meV per atom at 298 K, −79 at 600 K and −270 at 1000 K. At 298 K the entropy is 23.9 and the heat capacity at constant volume 20.0 J/(K·mol of atoms), which is 80% of 3R. These leave out anharmonicity and thermal expansion.", "Along (ζ, 0, 0), ζ = 0: 0 (×3), 128, 130, 272, 346 (×2), 379, 486, 616, 671; ζ = 3/8*: 76, 87, 90, 132, 207, 247, 344, 413, 416, 480, 623, 632; ζ = 3/4: 80, 88, 108, 128, 173, 238, 354, 393, 395, 461, 601, 684; ζ = 9/8*: 57, 74, 113, 116, 137, 246, 336, 385, 393, 407, 633, 705; ζ = 3/2: 47, 95, 113, 142, 181, 288, 320, 430, 442, 457, 592, 660.", "Along (ζ, ζ, 0), ζ = 0: as above; ζ = 1/6*: 62, 84, 90, 138, 196, 232, 366, 373, 419, 485, 621, 640; ζ = 1/4: 76, 85, 100, 162, 217, 232, 386, 392, 424, 478, 619, 631; ζ = 1/3*: 66, 89, 110, 170, 218, 242, 393, 404, 422, 474, 603, 644; ζ = 1/2: 47, 95, 113, 142, 181, 288, 320, 430, 442, 457, 592, 660.", "Along (0, 0, ζ), ζ = 0: 0 (×3), 128 (×2), 288, 346 (×2), 379 (×2), 671, 715; ζ = 3/8*: 12 (×2), 53, 125 (×2), 283, 347 (×2), 379 (×2), 670, 716; ζ = 3/4*: 24 (×2), 104, 118 (×2), 267, 350 (×2), 377 (×2), 667, 719; ζ = 9/8*: 34 (×2), 110 (×2), 149, 244, 352 (×2), 376 (×2), 664, 722; ζ = 3/2: 38 (×2), 106 (×2), 174, 226, 353 (×2), 376 (×2), 663, 723."]}, "run_times": {"this_calculation": ["r²SCAN single point (4 atoms, 1,600 k-points): 5 s on 4 vCPUs (AMD EPYC).", "r²SCAN single point, 32 runs: from 9 s (4 atoms, 1,600 k-points) to 2.3 min (16 atoms, 400 k-points) on 16 vCPUs, summing to 26 min.", "r²SCAN single point (16 atoms, 400 k-points): 9 s on one H100 GPU.", "r²SCAN DFPT permittivity and Born charges with their ground state (4 atoms, 500 k-points, 600-point k-mesh for the field's response in a reduced basis): 69 s on 4 vCPUs (AMD EPYC).", "phonopy, phonon spectrum and thermal properties from given force constants (4 atoms): 2 s on 4 vCPUs (AMD EPYC).", "phonopy, phonon dispersion from given force constants (4 atoms): 2 s on 4 vCPUs (AMD EPYC).", "Together these used 7.0 vCPU-hours and 9 s of an H100."]}}